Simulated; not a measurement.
{"material": "monolayer WSSe (S side down) on Pd(111)", "family": "contacts to monolayer semiconductors", "design": {"channel": "S-down-WSSe", "contact": "Pd", "face": null}, "system": "monolayer WSSe (S side down) on Pd(111)", "channel": "WSSe (S side down)", "contact": "Pd", "contact_structure": "fcc", "contact_face": "(111)", "method": "One unstrained sheet on a slab of the contact, relaxed in r²SCAN+rVV10 by our DFT code, with 0.1 eV of Gaussian smearing, from a structure that the learned potential PET-MAD had chosen and relaxed. The free sheet's HSE06 band edges, with spin–orbit shifts from r²SCAN in VASP, are placed by the electrostatic potential at the sheet's innermost atoms. The values are the cells' weighted mean.", "check_against_measurements": {"summary": "Against published spectra of 18 monolayers on clean conductors (such as those of Bruix et al.), hole barriers were 0.20 eV off (root mean square, and 0.64 at worst), and the change from one channel to another 0.13 eV off, while three monolayer transistors' electron barriers (Xing et al. and Liu et al.) were 0.16 to 0.63 eV under the calculated ones. The change from one contact to another is much less sure: in those spectra it was 0.23 eV off, no better than predicting no change (0.20), and in devices, mostly of thicker flakes that were calculated as one sheet, it was 0.34 eV off against 0.42, a gain that rests on one laboratory's series, with only 5 of 14 large calculated changes measured at half their size or more. One more measured contact gave no result, as its relaxation didn't settle. A later comparison, with one spectrum each of MoSSe, WSSe, PtTe₂, phosphorene, arsenene and PbI₂ (such as that of Sakano et al.), was worse: their hole barriers were 0.38 eV off (0.73 for phosphorene), and a change of channel 0.41 eV, against 0.73 for predicting none. Beyond those, only the dichalcogenides of Mo and W, PtSe₂, InSe and GaSe were compared. The other properties, the metallic compounds and most of the other contacts weren't.", "properties": {"electron barrier": {"bar": "missed, with an error of 0.23 eV in a change of contact in spectra, against 0.20 for predicting no change, though it met the bar in devices and, over all the spectra, for a change of channel", "least_change_taken_as_resolved": "0.45 eV"}, "hole barrier": {"bar": "missed, with an error of 0.23 eV in a change of contact in spectra, against 0.20 for predicting no change, though it met the bar in devices and, over all the spectra, for a change of channel", "least_change_taken_as_resolved": "0.45 eV"}}, "failed": {"a barrier's change between two contacts, against spectra": "an error in a change of 0.23 eV, against a bar of 0.40 and 0.20 for predicting no change, though it beat that against devices"}}, "limits": "This is an ideal, clean and static contact to an undoped sheet, unlike a metal that is evaporated straight onto one. The free sheet's edges are moved rigidly, which leaves out the contact's screening of the gap and the mixing of their states. Barriers read from transistors can be far lower. Only pure Fe, Co and Ni have spin, and no charge density wave is looked for, though a contact's free top layer can relax into one. The sheet can shift one thin slab's work function by up to about 0.3 eV.", "notes": ["its edges are moved with the potential at its middle, so once carriers enter a band that lies on one side, the barriers can be off by about 0.3 eV"], "caution": "Some of these results are doubtful; see the notes after them.", "definitions": "The electron barrier is the sheet's conduction edge less the Fermi level, and the hole barrier the Fermi level less its valence edge. The spacing is between the two facing planes of atoms. The work of separation parts the two without letting either relax.", "free_sheet": {"structure": "Janus 2H", "lattice_A": [3.233, 3.233], "ionisation_energy_eV": 5.964, "electron_affinity_eV": 4.034}, "values": {"electron_barrier_eV": 0.879, "hole_barrier_eV": 1.051, "work_function_of_slab_underside_eV": 5.285, "vacuum_level_change_on_adding_sheet_eV": -1.085, "rigid_work_of_separation_J_per_m2": 1.268, "spacing_between_outer_planes_A": 2.269}, "cells": [{"contact_thickness": "4 planes", "contact_strains": [0.0181, 0.0181], "area_A2": 27.16, "weight": 0.5, "values": {"electron_barrier_eV": 0.905, "hole_barrier_eV": 1.025, "work_function_of_slab_underside_eV": 5.301, "vacuum_level_change_on_adding_sheet_eV": -1.069, "rigid_work_of_separation_J_per_m2": 1.254, "spacing_between_outer_planes_A": 2.278}, "largest_force_eV_per_A": 0.036, "structure_from_learned_potential": {"cell_A": [[0.0, 5.6, 0.0], [-4.849, -2.8, 0.0], [0.0, 0.0, 26.16]], "symbols": ["W", "S", "Se", "W", "S", "Se", "W", "S", "Se", "Pd", "Pd", "Pd", "Pd", "Pd", "Pd", "Pd", "Pd", "Pd", "Pd", "Pd", "Pd", "Pd", "Pd", "Pd", "Pd"], "positions_A": [[-3.249, 0.0, 17.471], [-3.213, 1.846, 15.916], [-3.26, 1.874, 19.16], [-0.017, 0.0, 17.434], [-0.016, 1.906, 15.918], [-0.015, 1.854, 19.16], [-1.633, 2.8, 17.47], [-1.667, 4.644, 15.917], [-1.62, 4.674, 19.16], [0.002, 2.751, 13.679], [-2.467, 1.417, 13.68], [0.0, -0.002, 13.673], [-2.387, -1.376, 13.677], [-4.041, 1.4, 11.44], [-1.616, 2.8, 11.44], [-4.041, -1.4, 11.44], [-1.616, 0.0, 11.44], [-3.233, 2.8, 9.231], [-0.808, 4.2, 9.231], [-3.233, 0.0, 9.231], [-0.808, 1.4, 9.231], [-2.425, -1.4, 7.0], [0.0, 0.0, 7.0], [-2.425, 1.4, 7.0], [0.0, 2.8, 7.0]]}, "structure_after_dft": {"cell_A": [[0.0, 5.6, 0.0], [-4.849, -2.8, 0.0], [0.0, 0.0, 26.16]], "symbols": ["W", "S", "Se", "W", "S", "Se", "W", "S", "Se", "Pd", "Pd", "Pd", "Pd", "Pd", "Pd", "Pd", "Pd", "Pd", "Pd", "Pd", "Pd", "Pd", "Pd", "Pd", "Pd"], "positions_A": [[-3.246, 0.002, 17.491], [-3.214, 1.85, 15.934], [-3.253, 1.873, 19.183], [-0.012, 0.001, 17.467], [-0.012, 1.905, 15.935], [-0.013, 1.859, 19.183], [-1.629, 2.801, 17.49], [-1.661, 4.65, 15.936], [-1.621, 4.672, 19.183], [0.0, 2.75, 13.68], [-2.469, 1.423, 13.68], [0.001, -0.0, 13.59], [-2.383, -1.373, 13.68], [-4.041, 1.4, 11.419], [-1.616, 2.8, 11.419], [-4.041, -1.4, 11.419], [-1.616, 0.0, 11.419], [-3.233, 2.8, 9.224], [-0.808, 4.2, 9.224], [-3.233, 0.0, 9.224], [-0.808, 1.4, 9.224], [-2.425, -1.4, 7.001], [0.0, 0.0, 7.001], [-2.425, 1.4, 7.001], [0.0, 2.8, 7.001]]}}, {"contact_thickness": "5 planes", "contact_strains": [0.0181, 0.0181], "area_A2": 27.16, "weight": 0.5, "values": {"electron_barrier_eV": 0.853, "hole_barrier_eV": 1.077, "work_function_of_slab_underside_eV": 5.27, "vacuum_level_change_on_adding_sheet_eV": -1.101, "rigid_work_of_separation_J_per_m2": 1.282, "spacing_between_outer_planes_A": 2.26}, "largest_force_eV_per_A": 0.023, "structure_from_learned_potential": {"cell_A": [[0.0, 5.6, 0.0], [-4.849, -2.8, 0.0], [0.0, 0.0, 28.378]], "symbols": ["W", "S", "Se", "W", "S", "Se", "W", "S", "Se", "Pd", "Pd", "Pd", "Pd", "Pd", "Pd", "Pd", "Pd", "Pd", "Pd", "Pd", "Pd", "Pd", "Pd", "Pd", "Pd", "Pd", "Pd", "Pd", "Pd"], "positions_A": [[-3.249, -0.001, 19.688], [-3.213, 1.845, 18.133], [-3.26, 1.873, 21.377], [-0.016, -0.0, 19.652], [-0.015, 1.906, 18.135], [-0.015, 1.853, 21.378], [-1.632, 2.799, 19.688], [-1.667, 4.644, 18.134], [-1.62, 4.673, 21.378], [0.002, 2.75, 15.898], [-2.467, 1.417, 15.9], [0.0, -0.002, 15.895], [-2.387, -1.376, 15.897], [-4.041, 1.4, 13.656], [-1.616, 2.8, 13.656], [-4.041, -1.4, 13.656], [-1.616, 0.0, 13.656], [-3.233, 2.8, 11.438], [-0.808, 4.2, 11.438], [-3.233, 0.0, 11.438], [-0.808, 1.4, 11.438], [-2.425, -1.4, 9.231], [0.0, 0.0, 9.231], [-2.425, 1.4, 9.231], [0.0, 2.8, 9.231], [-1.616, 0.0, 7.0], [-4.041, -1.4, 7.0], [-1.616, 2.8, 7.0], [-4.041, 1.4, 7.0]]}, "structure_after_dft": {"cell_A": [[0.0, 5.6, 0.0], [-4.849, -2.8, 0.0], [0.0, 0.0, 28.378]], "symbols": ["W", "S", "Se", "W", "S", "Se", "W", "S", "Se", "Pd", "Pd", "Pd", "Pd", "Pd", "Pd", "Pd", "Pd", "Pd", "Pd", "Pd", "Pd", "Pd", "Pd", "Pd", "Pd", "Pd", "Pd", "Pd", "Pd"], "positions_A": [[-3.246, 0.001, 19.693], [-3.214, 1.847, 18.135], [-3.254, 1.872, 21.382], [-0.013, 0.0, 19.666], [-0.012, 1.905, 18.136], [-0.014, 1.857, 21.382], [-1.63, 2.8, 19.69], [-1.663, 4.648, 18.136], [-1.621, 4.671, 21.382], [-0.001, 2.752, 15.89], [-2.466, 1.423, 15.89], [0.001, -0.0, 15.834], [-2.384, -1.376, 15.89], [-4.041, 1.4, 13.636], [-1.616, 2.8, 13.636], [-4.041, -1.4, 13.636], [-1.616, 0.0, 13.636], [-3.233, 2.8, 11.435], [-0.808, 4.2, 11.435], [-3.233, 0.0, 11.435], [-0.808, 1.4, 11.435], [-2.425, -1.4, 9.238], [0.0, 0.0, 9.238], [-2.425, 1.4, 9.238], [0.0, 2.8, 9.238], [-1.616, 0.0, 7.02], [-4.041, -1.4, 7.02], [-1.616, 2.8, 7.02], [-4.041, 1.4, 7.02]]}}], "notes_on_the_results": {"notes": ["the sheet is polar, so its ionisation energy and affinity are those of the side that faces the contact; on the free sheet's far side the vacuum level differs from that side's by −0.71 eV, in r²SCAN", "the sheet is chemically bound, by over 1 J/m², so mixed states may lie in its gap, and the barriers only say where the free sheet's edges would lie"]}, "run_times": ["starting structure from the learned potential PET-MAD, 2 runs (25 to 29 atoms): 20 to 21 s each on 16 vCPUs (AMD EPYC).", "r²SCAN+rVV10 relaxation in our DFT code, 2 runs (25 to 29 atoms): 46 to 67 s each on 16 vCPUs (AMD EPYC).", "r²SCAN+rVV10 single point in our DFT code, 2 runs (25 to 29 atoms): 77 to 101 s each on 16 vCPUs (AMD EPYC).", "r²SCAN+rVV10 single points on the whole and its two parts in our DFT code, 2 runs (25 to 29 atoms): 55 to 72 s each on 16 vCPUs (AMD EPYC)."]}